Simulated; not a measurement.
{"formula": "Ra2YReO6", "space_group": "Fm-3m", "property": "relaxed structure and formation energy", "method": {"name": "r²SCAN", "program": "dft", "known_error": "On oxides and halides in our tests, it missed measured formation enthalpies by 0.07 eV per atom and volumes by 1% on average."}, "notes": ["A learned potential took the relaxation's first steps, and DFT finished it. No distortion of lower symmetry was looked for, except any that an order of spins or orbitals brings, so the crystal may be unstable against one.", "The values with spin–orbit coupling rest on a further run, with no atom moved and the spins started along c. All the others leave it out.", "The hull is built from a list of measured and predicted phases of these elements, in the same method. Most of those were relaxed by a learned potential and then loosely by DFT, which in a few left the potential's cell as it was.", "In our tests the cohesive energies of 22 transition metals missed by 0.4 eV per atom on average, and a compound carries its elements' errors in proportion.", "The states at the Fermi level are averaged over about 0.1 eV.", "The formation energy is relative to bcc Ra, hcp Y (ferromagnetic in r²SCAN, unlike the real metal; the moments lower that metal by about 40 meV per Y atom), hcp Re and O₂ molecules.", "Our list of phases has no other structure of this formula, so none was compared.", "Nearly all the compounds of Ra from which the hull is built are copies of like elements' compounds, so a missing competing phase is likelier than usual.", "Radium has no stable isotope, so this crystal is radioactive.", "Without a U, r²SCAN can turn an insulating oxide or halide with moments into a metal.", "The magnetic orders were compared without spin–orbit coupling, which is strong on Re, and can change which is lowest.", "r²SCAN can give a metal moments that are too large, or that the real one lacks, and can choose the wrong order."], "caution": "Some of these results are doubtful; see the notes after them.", "values": {"formation_energy_eV_per_atom": -2.855, "energy_above_hull_meV_per_atom": 0, "cohesive_energy_eV_per_atom": 6.02, "band_gap_eV": 0.0, "states_at_fermi_level_per_eV_per_atom": 0.43, "unenhanced_sommerfeld_coefficient_mJ_per_K2_per_mol_of_atoms": 1.02, "density_g_per_cm3": 9.0, "volume_Å3_per_atom": 15.19, "magnetic_order": "antiferromagnetic", "kind_of_order_is_decided_in_this_method": false, "net_moment_μB_per_formula_unit": 0.0, "formation_energy_with_spin_orbit_eV_per_atom": -2.849, "band_gap_with_spin_orbit_eV": 0.0, "dimensions_of_bonding": 3, "is_polar": false, "nearest_neighbours_Å": {"Re–O": 1.98, "Y–O": 2.26, "Ra–O": 3.0}, "neighbours": {"Ra": "12 O at 3.00 Å [RaO₁₂ cuboctahedron]", "Y": "6 O at 2.26 Å [YO₆ octahedron]", "Re": "6 O at 1.98 Å [ReO₆ octahedron]", "O": "1 Re at 1.98 Å, 1 Y at 2.26 Å and 4 Ra at 3.00 Å"}, "shortest_distances_of_other_pairs_Å": {"Ra–Y": 3.67, "Ra–Re": 3.67}, "lowest_mixture_of_other_formulas": [{"formula": "Ra6YRe3O18", "space_group": "C2/m", "share_of_atoms": 0.667, "formation_energy_eV_per_atom": -2.665, "structure_is_by_analogy": true}, {"formula": "Ra3Y4O9", "space_group": "R32", "share_of_atoms": 0.305, "formation_energy_eV_per_atom": -3.401, "structure_is_by_analogy": true}, {"formula": "Re", "share_of_atoms": 0.029}], "energy_above_that_mixture_meV_per_atom": -42}, "structure": {"cell": {"a": 8.469}, "sites": [["Ra", "8c", 0.25, 0.25, 0.25], ["Y", "4a", 0, 0, 0], ["Re", "4b", 0.5, 0.5, 0.5], ["O", "24e", 0.2663, 0, 0]], "relaxed_in": "r²SCAN", "before_relaxation": {"source": "a guess, made by putting other elements into another crystal's structure, with its cell estimated from like compounds, by learned potentials and a fit to DFT's volumes", "space_group": "Fm-3m", "cell": {"a": 8.479}, "sites": [["Ra", "8c", 0.25, 0.25, 0.25], ["Y", "4a", 0, 0, 0], ["Re", "4b", 0.5, 0.5, 0.5], ["O", "24e", 0.2654, 0, 0]]}}, "notes_on_the_results": {"notes": ["Through its 12 O, Ra shares faces with 6 Ra, 4 Y and 4 Re, and corners with 12 Ra. Through its 6 O, Y shares faces with 8 Ra, and corners with 6 Re. Through its 6 O, Re shares faces with 8 Ra, and corners with 6 Y.", "The relaxed crystal is itself among the listed phases, one built by analogy with a form of Ba₂YReO₆.", "The magnetic order is undecided, since the lowest states are too close to rank with confidence.", "The Re ions lie on a symmetry axis and, by a rough count from the net moment, may have their d level partly filled. Uniform strains that split it led to no clearly lower state, but no run started from a Jahn–Teller distortion that alternates from ion to ion. So r²SCAN could have missed a gap that needs such a distortion, or an order of the orbitals or charges.", "In its magnetic order, a distortion strains the crystal by up to 0.7% and shifts atoms by up to 0.02 Å, which is averaged out in the structure that is given. Before that averaging, Re has 6 O (4 at 1.96 and 2 at 2.02 Å)."]}, "run_times": {"relaxation_and_ground_state": ["The learned potential PET-MAD, first guess at the structure, which DFT may not use (10 atoms): 8 s on 4 vCPUs (AMD EPYC).", "r²SCAN single point, 16 runs: from 7 s (10 atoms, 5×5×5 k-mesh, light settings) to 4.5 min (20 atoms, 36 k-points, spin-polarised, light settings) on 4 vCPUs (Intel Xeon), summing to 13 min.", "r²SCAN single point, 2 runs (spin-polarised): 15 s (20 atoms, 294 k-points) and 5.7 min (40 atoms, 64 k-points, light settings) on 16 vCPUs.", "r²SCAN relaxation, 3 runs (spin-polarised): from 23 s (10 atoms, 7×7×7 k-mesh, 4 steps) to 95 s (20 atoms, 294 k-points, 4 steps) on 16 vCPUs, summing to 3.0 min.", "r²SCAN single point with band energies (20 atoms, 294 k-points, bands at 88 k-points, spin-polarised): 89 s on 16 vCPUs (Intel Xeon).", "r²SCAN single point with density of states (20 atoms, 64 k-points, 512-point k-mesh for the density of states, spin-polarised): 19 s on 16 vCPUs (Intel Xeon).", "r²SCAN+SOC single point with density of states (20 atoms, 64 k-points, 512-point k-mesh for the density of states): 5.9 min on 16 vCPUs (Intel Xeon).", "Together these used 5.3 vCPU-hours."]}}